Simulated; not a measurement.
{"formula": "SnF2", "space_group": "P4_12_12", "property": "elastic stiffness", "method": {"name": "r²SCAN, from the stresses under strains of about 1% with the atoms relaxed, at 0 K", "program": "dft", "known_error": "In our tests of r²SCAN on semiconductors and insulators without moments, the bulk modulus was typically 6% from the measured one (167 crystals), and the shear modulus 4%, mostly too high (57)."}, "notes": ["The constants are the independent ones, in Voigt's notation, with x along a and y in the plane of a and b.", "The values leave out spin–orbit coupling.", "The remaining notes are on the crystal's structure and ground state.", "A real form can lie above another if it is made at high pressure or temperature. DFT can also misrank two forms, as r²SCAN puts rutile above anatase, and hcp Co above bcc.", "The gap of a halide in r²SCAN is typically 25 to 35% too narrow, by our tests."], "structure": {"cell": {"a": 5.056, "c": 8.594}, "sites": [["Sn", "4a", 0.0024, 0.0024, 0], ["F", "8b", 0.1349, 0.2789, 0.6569]], "relaxed_in": "r²SCAN", "starting_structure": "a calculated one from the Materials Project"}, "values": {"bulk_modulus_GPa": null, "shear_modulus_GPa": null, "young_modulus_GPa": null, "poisson_ratio": null, "elastically_stable": null, "elastic_constants_GPa": {"C11": 22.3, "C12": 22.7, "C13": 7.1, "C33": 22.1, "C44": 3.2, "C66": 13.1}, "density_g_per_cm3": 4.74}, "measured": ["Measured on SnF2 (monoclinic, C2/c): density 4.875 g/cm³ (single crystal, 293 K, X-ray).", "Measured on SnF2 (monoclinic, C2/c): density 4.85 g/cm³."], "ground_state": {"method": "r²SCAN", "program": "dft", "energy_above_hull_meV_per_atom": 8, "magnetic_order": "none"}, "notes_on_the_results": {"notes": ["No moduli are given, since a strain in the proportions ε₁ = 1, ε₂ = −1 costs too little to tell whether the crystal is mechanically stable.", "The remaining notes are on the crystal's structure and ground state.", "The crystal lies 8 meV per atom above another structure of this formula, one from our own calculations in space group Pbcn."]}, "run_times": {"this_property": ["r²SCAN relaxation in a fixed cell for the elastic constants, 4 runs (12 atoms, 96 k-points): from 12 s (5 steps) to 21 s (6 steps) on 16 vCPUs (AMD EPYC), summing to 66 s.", "r²SCAN relaxation in a fixed cell for the elastic constants (12 atoms, 96 k-points, 1 step): 15 s on 4 vCPUs (AMD EPYC).", "Together these used 19 vCPU-minutes."]}}